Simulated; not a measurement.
{"formula": "Gd2Ta2O7Cl2", "space_group": "C2/m", "property": "orbital make-up of the electronic states", "method": {"name": "r²SCAN, with Löwdin's projections of the states", "program": "our DFT code", "known_error": "In our tests on 61 crystals, our DFT code and VASP agreed within 0.05 eV on a centre and 1 point on a share nine times in ten, but another choice of orbitals often changes a share by 10 to 60% of itself, and typically moves a centre by 0.1 eV, or by 0.3 for an early metal's d and 0.7 for a metal's p."}, "notes": ["Our DFT code projects the states on free atoms' orbitals, made orthogonal by Löwdin's method, and our own script averages over energy, so counts and shares are approximate.", "A shell's centre is the mean energy of the middle 80% of its filled states, over all its element's atoms, and its marks are the means around their 10% and 90% points. Its count includes its share of the bonds, so a formally empty shell has one too.", "What a shell has below the lowest energy that is counted, as in the 2s bands of N, O and F, is left out, so its count can be short.", "r²SCAN puts Gd's filled 4f states about 3 eV too high, and its empty ones too low.", "Energies are from the valence-band top, and states are counted down to −12 eV. A shell may have gaps between its marks, so its centre is a mean and needn't be a level. Weight in a distant band can pull a mark far out, and the centre too.", "The shares of the highest filled and the lowest empty state are means over any states that are degenerate with them. Those within 0.3 eV can differ, since a flatter band nearby can outweigh that state.", "The rest of the states lies in shells that aren't named, such as most elements' outer s, or in no orbital, as between the atoms. Most metals' empty p shells aren't projected on, so their neighbours' counts and shares take in part of that weight.", "The d shell of Gd is wide enough to take in part of the neighbours' states, so its weight in the filled states can be too high.", "These states are calculated without spin–orbit coupling, which would split Gd 4f and Ta 5d.", "The remaining notes are on the crystal's structure and ground state.", "In a wide-gap oxide of Ti, V, Nb, Ta, Mo or W, the gap in r²SCAN is typically 0 to 15% below the measured edge of absorption, by our tests.", "r²SCAN can choose the wrong magnetic order, or give one to a crystal that really has none."], "values": {"filled_shells": {"Gd 5d": {"electrons_per_atom": 1.2, "centre_eV": -2.38, "lower_mark_eV": -4.2, "upper_mark_eV": -0.8}, "Gd 4f": {"electrons_per_atom": 7.1, "centre_eV": -2.57, "lower_mark_eV": -2.8, "upper_mark_eV": -2.1}, "Ta 5d": {"electrons_per_atom": 2.3, "centre_eV": -3.77, "lower_mark_eV": -5.2, "upper_mark_eV": -1.8}, "O 2p": {"electrons_per_atom": 4.9, "centre_eV": -2.25, "lower_mark_eV": -4.6, "upper_mark_eV": -0.5}, "Cl 3p": {"electrons_per_atom": 5.4, "centre_eV": -1.42, "lower_mark_eV": -3.0, "upper_mark_eV": -0.3}}, "shares_within_0.3_eV_of_the_valence_band_top_percent": {"O 2p": 56, "Cl 3p": 39, "Gd 4f": 2, "Gd 5d": 2, "Ta 5d": 1, "the rest": 1}, "shares_within_0.3_eV_of_the_conduction_band_bottom_percent": {"Ta 5d": 83, "O 2p": 9, "Gd 4f": 3, "Gd 5d": 2, "the rest": 3}, "shares_of_the_highest_filled_state_percent": {"Cl 3p": 55, "O 2p": 43, "Gd 4f": 1, "Gd 5d": 1, "the rest": 1}, "shares_of_the_lowest_empty_state_percent": {"Ta 5d": 92, "O 2p": 5, "Gd 5d": 2, "the rest": 1}}, "structure": {"cell": {"a": 15.288, "b": 3.891, "c": 6.842, "beta": 113.97}, "sites": [["Gd", "4i", 0.3056, 0, 0.3374], ["Ta", "4i", 0.0349, 0, 0.3007], ["O", "2a", 0, 0, 0], ["O", "4i", 0.0822, 0, 0.6559], ["O", "4i", 0.1773, 0, 0.4357], ["O", "4i", 0.4516, 0, 0.6565], ["Cl", "4i", 0.3205, 0, 0.9345]], "relaxed_in": "r²SCAN", "starting_structure": "a calculated one from the Open Quantum Materials Database"}, "ground_state": {"method": "r²SCAN", "program": "our DFT code", "energy_above_hull_meV_per_atom": 0, "magnetic_order": "antiferromagnetic"}, "run_times": {"this_property": ["Our DFT code, r²SCAN single point with density of states (26 atoms, 4×4×4 k-mesh, 576-point k-mesh for the density of states, spin-polarised): 2.1 min on 16 vCPUs (AMD EPYC)."]}}